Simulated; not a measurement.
{"series": "cyclo[CCCHCHCHCH]* → cyclo[CCCCHCHCH]* + H*, on the clean faces of conductors", "what_changes": "the face", "about": "These values are gathered from the members' own records, and the series may have further members that aren't given here. A pair of members is compared in the methods that have both. The methods disagree on it if two put it in opposite orders, each by more than any stated margin, and it's otherwise too close to tell if one is within that margin. Signs are counted likewise. A percentage is null where the mean size is within the margin. Agreement between methods doesn't show that they're right.", "quantities": [{"quantity": "the reaction's energy, in eV", "methods_and_checks": ["Plane-wave PAW DFT. rev-vdW-DF2 made the structures and vibrations, from starts that learned potentials proposed, and r²SCAN+rVV10, optB88-vdW and RPBE are single points on those structures. optB88-vdW is close kin to rev-vdW-DF2, so their agreement shows little, and RPBE has no dispersion, so it binds large fragments too weakly. A star marks what is adsorbed. Each fragment is alone in its cell on a clean face, where a film that grows is crowded and rough. Energies are electronic, with no zero-point energy unless they say so. Against 9 binding energies of H, O and small molecules on Ru, Rh and Ir, derived from measurements, the mean absolute error was 0.33 eV (29% of the mean size) in rev-vdW-DF2, 0.49 (43%) in r²SCAN+rVV10, 0.33 (29%) in optB88-vdW and 0.29 (25%) in RPBE. In rev-vdW-DF2, all of them were too strong. RPBE's error is mostly that of NH₃ and two alkanes, which it binds too weakly or not at all. In rev-vdW-DF2, 7 differences between them of over 0.2 eV (0.61 on average) were 25% off, and 100% had the right sign. So rev-vdW-DF2 missed our pass mark (0.2 eV and 25%, with differences under 50% off and 85% right in sign). Trends between faces are barely tested. No measured case had a halogen, a precursor or a large ligand, or was on Mo or a compound."], "members": [{"member": "Al₃Ti(110)", "rev-vdW-DF2": 0.57, "r²SCAN+rVV10": 0.51, "optB88-vdW": 0.65, "RPBE": 0.68}, {"member": "C54-TiSi₂(131)", "rev-vdW-DF2": 0.73, "r²SCAN+rVV10": 0.75, "optB88-vdW": 0.72, "RPBE": 0.71}, {"member": "Ir(111)", "rev-vdW-DF2": 0.63, "r²SCAN+rVV10": 0.6, "optB88-vdW": 0.68, "RPBE": 0.81}, {"member": "Ir(211)", "rev-vdW-DF2": -0.13, "r²SCAN+rVV10": -0.14, "optB88-vdW": -0.12, "RPBE": -0.19}, {"member": "Mo(321)", "rev-vdW-DF2": -0.09, "r²SCAN+rVV10": -0.18, "optB88-vdW": -0.01, "RPBE": -0.04}, {"member": "Rh(100)", "rev-vdW-DF2": 1.18, "r²SCAN+rVV10": 1.17, "optB88-vdW": 1.22, "RPBE": 1.23}, {"member": "Rh(211)", "rev-vdW-DF2": 0.3, "r²SCAN+rVV10": 0.26, "optB88-vdW": 0.26, "RPBE": 0.07}, {"member": "RuAl(100)", "rev-vdW-DF2": 0.65, "r²SCAN+rVV10": 0.7, "optB88-vdW": 0.69, "RPBE": 0.93}, {"member": "Ti₅Si₃(0001)", "note": "cyclo[CCCHCHCHCH]* has no spin in r²SCAN+rVV10, which would make the slab a stronger magnet. Its energy includes rev-vdW-DF2's change with spin less the clean slab's, of -0.01 eV. cyclo[CCCHCHCHCH]* had the program's warning on its electronic state: unconfirmed state. cyclo[CCCCHCHCH]* has no spin in r²SCAN+rVV10, which would make the slab a stronger magnet. Its energy includes rev-vdW-DF2's change with spin less the clean slab's, of -0.01 eV. cyclo[CCCCHCHCH]* had the program's warning on its electronic state: unconfirmed state. H* has no spin in r²SCAN+rVV10, which would make the slab a stronger magnet. Its energy includes rev-vdW-DF2's change with spin less the clean slab's, of -0.03 eV. H* had the program's warning on its electronic state: changed order, unconfirmed state.", "rev-vdW-DF2": -0.85, "r²SCAN+rVV10": -0.86, "optB88-vdW": -0.69, "RPBE": -0.29}, {"member": "tetragonal WSi₂(112)", "rev-vdW-DF2": -0.28, "r²SCAN+rVV10": -0.37, "optB88-vdW": -0.27, "RPBE": -0.12}], "agreement": {"margin": 0.05, "all methods but RPBE": {"on_each_member's_sign": {"agree": 9, "disagree": 0, "too_close_to_tell": 1}, "on_each_pair's_order": {"agree": 39, "disagree": 0, "too_close_to_tell": 6}}, "all methods": {"on_each_member's_sign": {"agree": 9, "disagree": 0, "too_close_to_tell": 1}, "on_each_pair's_order": {"agree": 37, "disagree": 3, "too_close_to_tell": 5}}, "r²SCAN+rVV10 against rev-vdW-DF2": {"on_each_member's_sign": {"agree": 10, "disagree": 0}, "on_each_pair's_order": {"agree": 42, "disagree": 0, "too_close_to_tell": 3}, "mean_difference": -0.027, "mean_absolute_difference_as_percent_of_the_mean_size": 7.6, "mean_absolute_difference_in_changes_between_members_as_percent_of_their_mean_size": 7.5}, "optB88-vdW against rev-vdW-DF2": {"on_each_member's_sign": {"agree": 9, "disagree": 0, "too_close_to_tell": 1}, "on_each_pair's_order": {"agree": 39, "disagree": 0, "too_close_to_tell": 6}, "mean_difference": 0.042, "mean_absolute_difference_as_percent_of_the_mean_size": 9.6, "mean_absolute_difference_in_changes_between_members_as_percent_of_their_mean_size": 9.2}, "RPBE against rev-vdW-DF2": {"on_each_member's_sign": {"agree": 9, "disagree": 0, "too_close_to_tell": 1}, "on_each_pair's_order": {"agree": 39, "disagree": 3, "too_close_to_tell": 3}, "mean_difference": 0.108, "mean_absolute_difference_as_percent_of_the_mean_size": 31.4, "mean_absolute_difference_in_changes_between_members_as_percent_of_their_mean_size": 34.4}}}, {"quantity": "the barrier, as the rise from the reactants to the highest of them, the top and the products, in eV", "methods_and_checks": ["Plane-wave PAW DFT. rev-vdW-DF2 made the structures and vibrations, from starts that learned potentials proposed, and r²SCAN+rVV10, optB88-vdW and RPBE are single points on those structures. optB88-vdW is close kin to rev-vdW-DF2, so their agreement shows little, and RPBE has no dispersion, so it binds large fragments too weakly. A star marks what is adsorbed. Each fragment is alone in its cell on a clean face, where a film that grows is crowded and rough. Energies are electronic, with no zero-point energy unless they say so. Against 15 barriers of small molecules on Ru, Rh, Ir and NiAl, derived from measurements (three are those of functionals that match molecular beams, one of them RPBE), the mean absolute error was 0.41 eV (46% of the mean size) in rev-vdW-DF2, 0.50 (55%) in r²SCAN+rVV10, 0.35 (39%) in optB88-vdW and 0.16 (18%) in RPBE. On average rev-vdW-DF2 put the 7 from the gas 0.56 eV (77%) too low, the 5 splittings on the surface 0.29 eV (31%) too low and the 3 recombinations 0.28 eV (22%) too high. In rev-vdW-DF2, 29 differences between them of over 0.2 eV (0.87 on average) were 58% off, and 86% had the right sign. So rev-vdW-DF2 missed our pass mark (0.2 eV and 25%, with differences under 50% off and 85% right in sign). RPBE met it. Trends between faces are barely tested. No measured case had a halogen, a precursor or a large ligand, or was on Mo or a silicide."], "members": [{"member": "Al₃Ti(110)", "rev-vdW-DF2": 1.58, "r²SCAN+rVV10": 1.66, "optB88-vdW": 1.72, "RPBE": 1.83}, {"member": "C54-TiSi₂(131)", "rev-vdW-DF2": 1.26, "r²SCAN+rVV10": 1.37, "optB88-vdW": 1.39, "RPBE": 1.44}, {"member": "Ir(111)", "rev-vdW-DF2": 1.1, "r²SCAN+rVV10": 1.09, "optB88-vdW": 1.19, "RPBE": 1.3}, {"member": "Ir(211)", "rev-vdW-DF2": 1.07, "r²SCAN+rVV10": 1.15, "optB88-vdW": 1.09, "RPBE": 1.2}, {"member": "Mo(321)", "rev-vdW-DF2": 0.86, "r²SCAN+rVV10": 0.88, "optB88-vdW": 0.99, "RPBE": 0.98}, {"member": "Rh(100)", "rev-vdW-DF2": 1.61, "r²SCAN+rVV10": 1.66, "optB88-vdW": 1.67, "RPBE": 1.67}, {"member": "Rh(211)", "rev-vdW-DF2": 0.93, "r²SCAN+rVV10": 0.91, "optB88-vdW": 1.0, "RPBE": 1.04}, {"member": "RuAl(100)", "rev-vdW-DF2": 1.61, "r²SCAN+rVV10": 1.48, "optB88-vdW": 1.81, "RPBE": 2.02}, {"member": "Ti₅Si₃(0001)", "note": "cyclo[CCCHCHCHCH]* has no spin in r²SCAN+rVV10, which would make the slab a stronger magnet. Its energy includes rev-vdW-DF2's change with spin less the clean slab's, of -0.01 eV. cyclo[CCCHCHCHCH]* had the program's warning on its electronic state: unconfirmed state. cyclo[CCCCHCHCH]* has no spin in r²SCAN+rVV10, which would make the slab a stronger magnet. Its energy includes rev-vdW-DF2's change with spin less the clean slab's, of -0.01 eV. cyclo[CCCCHCHCH]* had the program's warning on its electronic state: unconfirmed state. H* has no spin in r²SCAN+rVV10, which would make the slab a stronger magnet. Its energy includes rev-vdW-DF2's change with spin less the clean slab's, of -0.03 eV. H* had the program's warning on its electronic state: changed order, unconfirmed state. The top has no spin in r²SCAN+rVV10, which would make the slab a stronger magnet. Its energy includes rev-vdW-DF2's change with spin less the clean slab's, of -0.01 eV. The top had the program's warning on its electronic state: unconfirmed state.", "rev-vdW-DF2": 1.18, "r²SCAN+rVV10": 1.32, "optB88-vdW": 1.33, "RPBE": 1.68}, {"member": "tetragonal WSi₂(112)", "rev-vdW-DF2": 1.38, "r²SCAN+rVV10": 1.46, "optB88-vdW": 1.49, "RPBE": 1.6}], "agreement": {"margin": 0.05, "all methods but RPBE": {"on_each_member's_sign": {"agree": 10, "disagree": 0}, "on_each_pair's_order": {"agree": 38, "disagree": 3, "too_close_to_tell": 4}}, "all methods": {"on_each_member's_sign": {"agree": 10, "disagree": 0}, "on_each_pair's_order": {"agree": 36, "disagree": 5, "too_close_to_tell": 4}}, "r²SCAN+rVV10 against rev-vdW-DF2": {"on_each_member's_sign": {"agree": 10, "disagree": 0}, "on_each_pair's_order": {"agree": 38, "disagree": 0, "too_close_to_tell": 7}, "mean_difference": 0.04, "mean_absolute_difference_as_percent_of_the_mean_size": 5.7, "mean_absolute_difference_in_changes_between_members_as_percent_of_their_mean_size": 26.7}, "optB88-vdW against rev-vdW-DF2": {"on_each_member's_sign": {"agree": 10, "disagree": 0}, "on_each_pair's_order": {"agree": 40, "disagree": 0, "too_close_to_tell": 5}, "mean_difference": 0.11, "mean_absolute_difference_as_percent_of_the_mean_size": 8.7, "mean_absolute_difference_in_changes_between_members_as_percent_of_their_mean_size": 18.3}, "RPBE against rev-vdW-DF2": {"on_each_member's_sign": {"agree": 10, "disagree": 0}, "on_each_pair's_order": {"agree": 38, "disagree": 2, "too_close_to_tell": 5}, "mean_difference": 0.218, "mean_absolute_difference_as_percent_of_the_mean_size": 17.3, "mean_absolute_difference_in_changes_between_members_as_percent_of_their_mean_size": 46.7}}}]}